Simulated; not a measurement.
{"formula": "HfAuIn", "space_group": "F-43m", "property": "relaxed structure and formation energy", "method": {"name": "r²SCAN", "program": "our DFT code", "known_error": "On alloys and other crystals with few anions or none in our tests, it missed measured formation enthalpies by 0.05 eV per atom and volumes by 1.5% on average. Its competing phases and elements may have used one too. Put on one zero, their energies agreed within 0.13 meV per atom in nine of ten, but about one magnetic run in fifty ended in another state."}, "notes": ["A learned potential took the relaxation's first steps, and DFT finished it. No distortion of lower symmetry was looked for, except any that an order of spins or orbitals brings, so the crystal may be unstable against one.", "The values with spin–orbit coupling rest on a further run, with no atom moved. All the others leave it out. In our tests on six compounds, our DFT code and VASP differed by 0.01 eV per atom on average in the coupling's effect on the formation energy.", "The hull is built from a list of measured and predicted phases of these elements, in the same method. Most of those were relaxed by a learned potential and then loosely by DFT, which in a few left the potential's cell as it was.", "In our tests the cohesive energies of 22 transition metals missed by 0.4 eV per atom on average, and a compound carries its elements' errors in proportion.", "The formation energy is relative to hcp Hf, fcc Au and tetragonal In.", "In an intermetallic compound, boride, carbide or silicide of a transition metal, the gap in r²SCAN can be too wide as well as too narrow."], "caution": "Some of these results are doubtful; see the notes after them.", "values": {"formation_energy_eV_per_atom": -0.514, "energy_above_hull_meV_per_atom": 0, "cohesive_energy_eV_per_atom": 4.58, "band_gap_eV": 0.51, "gap_is_direct": false, "least_direct_gap_eV": 1.04, "density_g_per_cm3": 12.25, "volume_Å3_per_atom": 22.15, "magnetic_order": "none", "formation_energy_with_spin_orbit_eV_per_atom": -0.561, "band_gap_with_spin_orbit_eV": 0.42, "least_direct_gap_with_spin_orbit_eV": 1.12, "dimensions_of_bonding": 3, "is_polar": false, "nearest_neighbours_Å": {"Au–In": 2.78, "Hf–Au": 2.78}, "neighbours": {"Hf": "4 Au at 2.78 Å and 6 In at 3.21 Å", "Au": "4 Hf at 2.78 Å and 4 In at 2.78 Å", "In": "4 Au at 2.78 Å and 6 Hf at 3.21 Å"}, "lowest_mixture_of_other_formulas": [{"formula": "Hf2Au2In", "space_group": "P4_2/mnm", "share_of_atoms": 0.729, "formation_energy_eV_per_atom": -0.519, "structure_is_from": "OQMD"}, {"formula": "Hf2In5", "space_group": "P4/mbm", "share_of_atoms": 0.146, "formation_energy_eV_per_atom": -0.251, "structure_is_from": "the Materials Project"}, {"formula": "AuIn2", "space_group": "Fm-3m", "share_of_atoms": 0.125, "formation_energy_eV_per_atom": -0.312, "structure_is_from": "the Materials Project"}], "energy_above_that_mixture_meV_per_atom": -60}, "structure": {"cell": {"a": 6.43}, "sites": [["Hf", "4a", 0, 0, 0], ["Au", "4c", 0.25, 0.25, 0.25], ["In", "4b", 0.5, 0.5, 0.5]], "relaxed_in": "r²SCAN", "before_relaxation": {"source": "a calculated one from the Alexandria database", "space_group": "F-43m", "cell": {"a": 6.47}, "sites": [["Hf", "4a", 0, 0, 0], ["Au", "4c", 0.25, 0.25, 0.25], ["In", "4b", 0.5, 0.5, 0.5]]}}, "notes_on_the_results": {"notes": ["With a gap as narrow as this crystal's, r²SCAN can put the wrong valley lowest, as it does in Ge.", "Learned potentials relaxed some other structures of this formula and put them higher, and DFT didn't calculate them. The nearest is in space group P-6m2, and is estimated to lie about 160 meV per atom higher.", "The relaxed crystal is itself among the listed phases, one built by analogy with a form of ZrAuIn.", "No moments survive from a start with parallel spins.", "The band gap is indirect, from Γ to X. The least direct gap lies at X."]}, "run_times": {"relaxation_and_ground_state": ["Our DFT code, r²SCAN single point, 3 runs (3 atoms): from 6 s (5×5×5 k-mesh, spin-polarised) to 7 s (6×6×6 k-mesh) on 4 vCPUs (AMD EPYC), summing to 19 s.", "Our DFT code, r²SCAN relaxation (3 atoms, 7×7×7 k-mesh, 4 steps): 6 s on 4 vCPUs (AMD EPYC).", "Our DFT code, r²SCAN single point with band energies, 3 runs (3 atoms, 7×7×7 k-mesh): from 5 s (bands at 12 k-points) to 8 s (bands at 11 k-points) on 4 vCPUs (AMD EPYC), summing to 20 s.", "Our DFT code, r²SCAN+SOC single point with band energies (3 atoms, 6×6×6 k-mesh, bands at 10 k-points): 12 s on 4 vCPUs (AMD EPYC).", "Together these used 3.8 vCPU-minutes."]}}